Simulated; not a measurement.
{"formula": "MgPt2AuO6", "space_group": "Cmmm", "property": "orbital make-up of the electronic states", "method": {"name": "r²SCAN, with Löwdin's projections of the states", "program": "our DFT code", "known_error": "In our tests on 61 crystals, our DFT code and VASP agreed within 0.05 eV on a centre and 1 point on a share nine times in ten, but another choice of orbitals often changes a share by 10 to 60% of itself, and typically moves a centre by 0.1 eV, or by 0.3 for an early metal's d and 0.7 for a metal's p."}, "notes": ["Our DFT code projects the states on free atoms' orbitals, made orthogonal by Löwdin's method, and our own script averages over energy, so counts and shares are approximate.", "A shell's centre is the mean energy of the middle 80% of its filled states, over all its element's atoms, and its marks are the means around their 10% and 90% points. Its count includes its share of the bonds, so a formally empty shell has one too.", "What a shell has below the lowest energy that is counted, as in the 2s bands of N, O and F, is left out, so its count can be short.", "Energies are from the Fermi level, and states are counted down to −12 eV. A shell may have gaps between its marks, so its centre is a mean and needn't be a level. Weight in a distant band can pull a mark far out, and the centre too.", "Densities of states are of both spins, and are converged to about 5%, except beside narrow peaks and in dips. Those at the Fermi level are averaged over about 0.1 eV, so beside a steep edge they take in its tail.", "The rest of the states lies in shells that aren't named, such as most elements' outer s, or in no orbital, as between the atoms. Most metals' empty p shells aren't projected on, so their neighbours' counts and shares take in part of that weight.", "These states are calculated without spin–orbit coupling, which would split Au 5d and Pt 5d."], "values": {"filled_shells": {"Pt 5d": {"electrons_per_atom": 7.8, "centre_eV": -4.66, "lower_mark_eV": -8.4, "upper_mark_eV": -2.0}, "Au 5d": {"electrons_per_atom": 8.8, "centre_eV": -5.96, "lower_mark_eV": -9.0, "upper_mark_eV": -3.4}, "O 2p": {"electrons_per_atom": 5.0, "centre_eV": -5.57, "lower_mark_eV": -8.8, "upper_mark_eV": -2.5}}, "states_at_the_fermi_level_per_eV_per_atom": 0.23, "mean_states_per_eV_per_atom_in_ranges_from_the_fermi_level": {"−1.5 to 0 eV": 0.069, "−0.3 to 0 eV": 0.23, "0 to 0.3 eV": 0.32, "0 to 1.5 eV": 0.37}, "shares_at_the_fermi_level_percent": {"Pt 5d": 46, "O 2p": 32, "Au 5d": 8, "the rest": 14}, "states_at_the_fermi_level_per_eV_per_atom_of_its_element": {"Pt 5d": 0.52, "Au 5d": 0.19, "O 2p": 0.12}}, "structure": {"cell": {"a": 7.044, "b": 9.957, "c": 3.315}, "sites": [["Mg", "2a", 0, 0, 0], ["Pt", "4f", 0.25, 0.25, 0.5], ["Au", "2b", 0.5, 0, 0], ["O", "4j", 0, 0.1463, 0.5], ["O", "8p", 0.213, 0.3693, 0]], "relaxed_in": "r²SCAN", "starting_structure": "a calculated one, made by putting other elements into a structure from the Materials Project or the Crystallography Open Database and relaxing it with the learned potential PET-OMat"}, "ground_state": {"method": "r²SCAN", "program": "our DFT code", "energy_above_hull_meV_per_atom": 63, "magnetic_order": "none"}, "notes_on_the_results": {"notes": ["Within 1.5 eV of the Fermi level the density of states, per eV and atom and averaged over about 0.1 eV, is highest (0.50) at +1.40 eV. Unaveraged, it is under 0.002, as in a gap or a very light band, from about −1.43 to −0.48 eV."]}, "run_times": {"this_property": ["Our DFT code, r²SCAN single point with density of states (10 atoms, 396 k-points, 2,880-point k-mesh for the density of states): 17 s on 16 vCPUs (AMD EPYC)."]}}